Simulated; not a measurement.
{"formula": "Cr3Pd12Al", "space_group": "P4/mmm", "property": "electric field gradients and quadrupole couplings", "method": {"name": "r²SCAN", "program": "our DFT code", "known_error": "In our tests on 74 crystals, none a known magnet or with a U, 83 quadrupole couplings lay typically 10% from the measured ones, but small ones can be far off, and in four salts with nearly degenerate d orbitals Fe's Mössbauer splittings were mostly 1.6 to 3 times too large."}, "notes": ["The gradients are for atoms at rest. Vzz is the tensor's principal value of largest size. A coupling is the size of eQVzz/h, for the isotope's tabulated quadrupole moment Q (Stone, IAEA, INDC(NDS)-0833, 2021). A site's number counts its element's sites in the structure's order.", "The gradients are those of the magnetic state, whose order, uneven filling of the orbitals or slight distortion can give a site a gradient or an asymmetry that the structure's symmetry forbids. Where it makes a site's atoms differ, the largest is given. An NQR line leaves out the hyperfine field of that order, which would split it.", "The remaining notes are on the crystal's structure and ground state.", "r²SCAN puts the magnetic metals Cr, Fe and Co too low in energy beside many of their compounds, so one that has been made can seem unstable, most of all where that element is among its competing phases.", "r²SCAN can give a metal moments that are too large, or that the real one lacks, and can choose the wrong order."], "caution": "Some of these results are doubtful; see the notes after them.", "values": {"sites": {"Cr1": {"Vzz_1e21_V_per_m2": null}, "Cr2": {"Vzz_1e21_V_per_m2": 0.27, "asymmetry": 0.0, "isotope": "53Cr", "quadrupole_coupling_size_MHz": 0.994, "highest_NQR_line_MHz": 0.497}, "Pd1": {"Vzz_1e21_V_per_m2": -4.04, "asymmetry": 0.0, "isotope": "105Pd", "quadrupole_coupling_size_MHz": 64.4, "highest_NQR_line_MHz": 19.3}, "Pd2": {"Vzz_1e21_V_per_m2": -4.13, "asymmetry": 0.0, "isotope": "105Pd", "quadrupole_coupling_size_MHz": 65.8, "highest_NQR_line_MHz": 19.7}, "Pd3": {"Vzz_1e21_V_per_m2": -4.23, "asymmetry": 0.0, "isotope": "105Pd", "quadrupole_coupling_size_MHz": 67.5, "highest_NQR_line_MHz": 20.2}, "Pd4": {"Vzz_1e21_V_per_m2": -3.97, "asymmetry": 0.03, "isotope": "105Pd", "quadrupole_coupling_size_MHz": 63.4, "highest_NQR_line_MHz": 19.0}, "Pd5": {"Vzz_1e21_V_per_m2": -4.37, "asymmetry": 0.16, "isotope": "105Pd", "quadrupole_coupling_size_MHz": 69.7, "highest_NQR_line_MHz": 20.8}, "Al": {"Vzz_1e21_V_per_m2": -0.24, "asymmetry": 0.0, "Vzz_axis": "along c", "isotope": "27Al", "quadrupole_coupling_size_MHz": 0.853, "highest_NQR_line_MHz": 0.256}}}, "structure": {"cell": {"a": 3.894, "c": 15.486}, "sites": [["Cr", "1a", 0, 0, 0], ["Cr", "2g", 0, 0, 0.2503], ["Pd", "1c", 0.5, 0.5, 0], ["Pd", "1d", 0.5, 0.5, 0.5], ["Pd", "2h", 0.5, 0.5, 0.2512], ["Pd", "4i", 0, 0.5, 0.1255], ["Pd", "4i", 0, 0.5, 0.3774], ["Al", "1b", 0, 0, 0.5]], "relaxed_in": "r²SCAN", "starting_structure": "a calculated one from the Alexandria database"}, "ground_state": {"method": "r²SCAN", "program": "our DFT code", "energy_above_hull_meV_per_atom": 12, "magnetic_order": "antiferromagnetic"}, "notes_on_the_results": {"notes": ["In 10²¹ V/m², Vzz comes out as +0.12 (asymmetry 0.00) at Cr1. That isn't given as a value, since it changes much with the k-points.", "By Löwdin's projections, Al's p orbital along the axis of Vzz holds 0.71 electrons, and the two across it 0.67 each on average. These counts move charge from anions to cations, so they compare only between sites with like neighbours, and to about 0.03 electron. In our tests an imbalance of under 0.2 electron followed the gradient poorly.", "The gradient at Pd1, Pd2, Pd3, Pd4 and Pd5 is what is left of large parts that cancel. In our repeats of gradients over 0.3 × 10²¹ V/m² that passed our other checks, our DFT code's and VASP's sizes differed by over a quarter at 3 of 36 sites of Pd and 12 of 55 of Pt.", "At Cr2, Pd1, Pd2, Pd3, Pd4 and Pd5, a coarser mesh of k-points may change the gradient by up to a quarter, or by 0.04 × 10²¹ V/m² where it is small."]}, "run_times": {"this_property": ["Our DFT code, r²SCAN single point with electric field gradients, 2 runs (32 atoms, spin-polarised): 2.0 min (128 k-points) and 2.9 min (256 k-points) on 16 vCPUs (Intel Xeon).", "Our DFT code, r²SCAN single point (32 atoms, 384 k-points, spin-polarised): 7.9 min on 16 vCPUs (Intel Xeon).", "Together these used 3.4 vCPU-hours."]}}